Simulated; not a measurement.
{"material": "amorphous Al₃₆Si₃₆Ta₂₈ oxide", "family": "silicate, aluminate and oxynitride glasses", "design": {"Al": 36, "Mg": 0, "Sr": 0, "La": 0, "Y": 0, "Sc": 0, "Ta": 28, "Ti": 0, "nitrogen": 0}, "nominal_atomic_percent": {"Al": 12.16, "Si": 12.16, "Ta": 9.46, "O": 66.22}, "method": "A learned potential (a NEP fitted to r²SCAN) cooled 16 melts of about 398 atoms from 3532 K at 7 K/ps in LAMMPS. Anions were kept from pairing in the melts, and any percentage of N in the name is of the anions. The densities and neighbours are the potential's, at 300 K, over the 16 that stayed amorphous. The mean coordination counts the anions around a cation, which lie within 2.4 Å of Al, 2.1 Å of Si and 2.6 Å of Ta. The neighbours are counted in the same way. The rest are means over small cells, which the potential quenched faster. r²SCAN in the DFT code relaxed the atoms without spin, in a cell whose volume the potential had set, and HSE06 was run on the result. A gap lies between a cell's highest filled and lowest empty levels at Γ, so tail and defect states count. The formation energy is from the elements' crystals and O₂ and N₂ molecules, with no correction. The quench is many orders of magnitude faster than any real melt's, and the glass has no hydrogen or pores, so a deposited film may be denser or lighter. This composition may crystallise or unmix when it is really melted.", "check_against_measurements": {"summary": "This method's density was compared with 56 measurements on bulk silicate, aluminate and oxynitride glasses, of which 23 were new after the potential's last refit. It was 4% low on average and 11% low at worst, in the only glass with Ta, and a change between two glasses was off by 3.7% (root mean square). Only one glass had Ti, and every one with nitrogen also had Mg, Sr, Sc, Y or La. The number density is the same quantity over the known mean mass, so it has the same errors. No deposited film was compared, and nor was any gap, formation energy or coordination number.", "properties": {"density": {"bar": "met", "least_change_taken_as_resolved": "8%"}, "number density": {"bar": "met", "least_change_taken_as_resolved": "8%"}}}, "density_g_per_cm3": {"mean": 3.891, "standard_error": 0.019}, "atoms_per_nm3": {"mean": 68.116, "standard_error": 0.292}, "mean_coordination": {"mean": 4.425, "standard_error": 0.009}, "formation_energy_ev_per_atom": {"mean": -2.975, "standard_error": 0.002}, "r2scan_gap_ev": {"mean": 3.95, "standard_error": 0.107}, "hse06_gap_ev": {"mean": 5.123, "standard_error": 0.108}, "each_glass_density_g_per_cm3": [3.967, 3.816, 3.874, 3.862, 3.707, 3.941, 3.794, 3.852, 4.032, 3.87, 3.93, 3.896, 3.932, 3.928, 3.94, 3.919], "neighbours": {"Al": {"O": {"number": 4.233, "distance_angstrom": 1.797}}, "Si": {"O": {"number": 4.005, "distance_angstrom": 1.63}}, "Ta": {"O": {"number": 5.214, "distance_angstrom": 1.973}}}, "small_cells": {"asked": 6, "relaxed": 6, "with_hse06": 6, "whose_relaxation_ended_early": 0, "with_crystalline_order": 0}, "run_times": ["a learned potential's quench at 7 K/ps in LAMMPS, 4 melts to a run, 4 runs (397 to 400 atoms): 4,213 to 4,289 s each on 4 vCPUs (AMD EPYC).", "a learned potential's quench of 6 small cells in LAMMPS (83 atoms): 212 s on 4 vCPUs (AMD EPYC).", "r²SCAN relaxation, 6 runs (83 atoms): 46 to 115 s each on 16 vCPUs (AMD EPYC, Intel Xeon).", "r²SCAN single point, 6 runs (83 atoms): 7 to 28 s each on 16 vCPUs (AMD EPYC, Intel Xeon).", "HSE06 single point, 6 runs (83 atoms): 36 to 131 s each on 16 vCPUs (AMD EPYC, Intel Xeon)."]}